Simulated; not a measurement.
{"formula": "CoPt", "space_group": "P4/mmm", "property": "dilute substitutional solute", "of": {"solute": "Ir"}, "method": {"name": "r²SCAN supercell, relaxed in a fixed cell and corrected for its strain", "program": "dft", "known_error": "In pure non-magnetic metals, plain r²SCAN missed 22 measured heats of solution by 0.13 eV on average and up to 0.5, 32 changes of volume by 0.6 Å³ and up to 3.8, with transition metals' the worst, and 18 bindings with a vacancy by 0.07 eV and up to 0.2, and all three heats at saturation were 0.3 to 0.7 eV too high; no compound was checked; no magnet was checked in this functional."}, "notes": ["Those differ slightly, which adds to the error of any difference between the runs, and can by itself fail a check.", "One atom of Ir took the place of one of Pt or Co in a ferromagnetic supercell of 64 atoms that repeats every 10.6 Å, and the atoms were relaxed in the fixed cell. Each of two unlike sites was calculated.", "No site between the atoms was calculated. Each relaxation kept its starting symmetry, so a lower form with less would have been missed. Zero-point motion and the entropy of vibrations are left out.", "The values leave out spin–orbit coupling.", "The remaining notes are on the crystal's structure and ground state.", "r²SCAN puts the magnetic metals Cr, Fe and Co too low in energy beside many of their compounds, so one that has been made can seem unstable, most of all where that element is among its competing phases.", "r²SCAN can give a metal moments that are too large, or that the real one lacks, and can choose the wrong order."], "values": {"replaces": "Pt", "heat_of_solution_from_its_element_eV": 0.33, "chemical_potential_of_the_replaced_atom_for_that_heat_from_its_element_eV": -0.18, "heat_of_solution_at_saturation_eV": 0.33, "change_of_volume_Å3_per_solute_atom": -0.7, "solute_moment_μB": 0.8}, "structure": {"cell": {"a": 2.675, "c": 3.732}, "sites": [["Co", "1a", 0, 0, 0], ["Pt", "1d", 0.5, 0.5, 0.5]], "relaxed_in": "r²SCAN", "starting_structure": "a measured one from the Crystallography Open Database"}, "ground_state": {"method": "r²SCAN", "program": "dft", "energy_above_hull_meV_per_atom": 2, "magnetic_order": "ferromagnetic"}, "notes_on_the_results": {"notes": ["Its heat of solution on Pt is 0.33 eV, counted from fcc Ir (space group Fm-3m). That is for the growth of the host that favours the solute most, with a chemical potential, counted from the element at 0 K, of −0.18 eV for Pt, in equilibrium with solid Co₃Pt from the Materials Project. It would be 0.41 eV on Co, in the growth that favours each. None of the compounds of Ir that were calculated would form first in that growth, so the heat at saturation is the same. The higher that is, the less dissolves.", "Relaxing moves the nearest atoms: 8 Co by 0.02 Å inwards on average; 4 Pt by under 0.01 Å on average. By the cell's stress and the host's bulk modulus, each atom of Ir would shrink the crystal by 0.7 Å³, or 5% of a mean atom's volume. The Ir has a moment of 0.79 μB, along the host's. It changes the crystal's net moment by +0.44 μB."]}, "run_times": {"this_property": ["Choice of a supercell: 5 s on 16 vCPUs (Intel Xeon).", "r²SCAN single point, 3 runs (2 atoms, 6,144 k-points, spin-polarised): 11 to 41 s each on 4 vCPUs, summing to 93 s.", "r²SCAN single point, 4 runs (64 atoms, spin-polarised): from 50 s (16 k-points) to 5.6 min (192 k-points) on 16 vCPUs (AMD EPYC), summing to 13 min.", "r²SCAN relaxation in a fixed cell, 4 runs (64 atoms, 16 k-points, spin-polarised): from 69 s (4 steps) to 83 s (5 steps) on 16 vCPUs (AMD EPYC), summing to 5.0 min.", "r²SCAN single point, with its SCF unconverged (64 atoms, 16 k-points, spin-polarised): 9.3 min on 16 vCPUs (AMD EPYC).", "r²SCAN single point (64 atoms, 16 k-points, spin-polarised): 20 min on 32 vCPUs (AMD EPYC).", "r²SCAN single point (64 atoms, 16 k-points, spin-polarised): 3.6 min on 16 vCPUs (AMD EPYC).", "Together these used 19 vCPU-hours.", "Its runs, timed or not, include those on the perfect crystal, but not any shared ones behind its elements' energies and its competing phases."]}}